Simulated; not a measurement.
{"formula": "Sr8La3Ru3O21", "space_group": "P1", "property": "refractive index and optical absorption", "method": {"name": "r²SCAN by independent particles, moved to HSE06's gap, without excitons, local fields, phonons or spin–orbit coupling", "program": "dft", "known_error": "Our tests don't cover a spectrum that fails its checks."}, "notes": ["Optical spectrum by independent particles, in the DFT code with r²SCAN, without excitons, local fields, phonons or spin–orbit coupling. Every transition is moved up by 0.76 eV, which makes the least direct gap 0.88 eV, as in HSE06. That is also its band gap.", "The remaining notes are on the crystal's structure and ground state.", "r²SCAN can choose the wrong magnetic order, or give one to a crystal that really has none."], "caution": "Some of these results are doubtful; see the notes after them.", "structure": {"cell": {"a": 5.739, "b": 6.909, "c": 14.63, "alpha": 98.82, "beta": 89.89, "gamma": 114.1}, "sites": [["Sr", "1a", 0, 0, 0], ["Sr", "1a", 0.0322, 0.1119, 0.7248], ["Sr", "1a", 0.0613, 0.148, 0.4852], ["Sr", "1a", 0.3425, 0.6656, 0.6638], ["Sr", "1a", 0.3854, 0.7955, 0.1373], ["Sr", "1a", 0.4681, 0.9284, 0.8782], ["Sr", "1a", 0.6909, 0.4309, 0.0599], ["Sr", "1a", 0.7926, 0.5665, 0.5145], ["La", "1a", 0.1398, 0.2924, 0.2547], ["La", "1a", 0.4106, 0.8265, 0.3926], ["La", "1a", 0.714, 0.4677, 0.805], ["Ru", "1a", 0.2059, 0.459, 0.9367], ["Ru", "1a", 0.5419, 0.1233, 0.6008], ["Ru", "1a", 0.8901, 0.7854, 0.2643], ["O", "1a", 0.0918, 0.6752, 0.9789], ["O", "1a", 0.182, 0.5293, 0.8106], ["O", "1a", 0.1875, 0.905, 0.5832], ["O", "1a", 0.1931, 0.4655, 0.4083], ["O", "1a", 0.2109, 0.3931, 0.0624], ["O", "1a", 0.2517, 0.9888, 0.2748], ["O", "1a", 0.3033, 0.2326, 0.8826], ["O", "1a", 0.4406, 0.3568, 0.6436], ["O", "1a", 0.452, 0.0606, 0.0446], ["O", "1a", 0.5204, 0.1796, 0.476], ["O", "1a", 0.5235, 0.6034, 0.2515], ["O", "1a", 0.5497, 0.0737, 0.7277], ["O", "1a", 0.5615, 0.6516, 0.9576], ["O", "1a", 0.6491, 0.8878, 0.551], ["O", "1a", 0.7753, 0.7876, 0.7803], ["O", "1a", 0.8064, 0.0268, 0.3207], ["O", "1a", 0.8563, 0.2537, 0.915], ["O", "1a", 0.8683, 0.8804, 0.1506], ["O", "1a", 0.9023, 0.3413, 0.6192], ["O", "1a", 0.9336, 0.7617, 0.3877], ["O", "1a", 0.9667, 0.5529, 0.2154]], "relaxed_in": "r²SCAN", "starting_structure": "a calculated one from the Alexandria database"}, "values": {"refractive_index_at_589_nm": null, "onset_of_direct_absorption_at_1_per_μm_eV": null}, "ground_state": {"method": "r²SCAN", "program": "dft", "energy_above_hull_meV_per_atom": 33, "magnetic_order": "antiferromagnetic"}, "notes_on_the_results": {"notes": ["The unshifted direct gap is under 0.15 eV. The dipoles grow as one over that gap, and a shift doesn't shrink them, so the absorption near the edge can be far too high. So none of the figures in these notes is given as a value.", "The transition across r²SCAN's least direct gap is forbidden or nearly so: its Kane energy 2|p|²/m is under 0.01 eV. No transition at that point up to 3.0 eV higher has a mean Kane energy of 1 eV.", "Averaged over polarisations, absorption reaches 1 per μm (10⁴ cm⁻¹) at 0.88 eV, which is at the band gap of 0.88 eV, and 10 per μm at 1.08 eV. At 589 nm (2.10 eV) it is 6.6 per μm.", "The polarisations' onsets lie close together: their spread, from where one reaches 1 per μm to where all do, is 0.07 eV.", "Up to 8 eV, the mean ε₂, smoothed by 0.1 eV, has peaks of 5.0 at 1.1 eV, 3.0 at 1.5 eV, 3.1 at 3.1 eV and 4.6 at 6.7 eV.", "With the ions held, the mean permittivity is 6.63 in the static limit, for a long-wave index of 2.58 and a birefringence of 0.471. At 589 nm the mean refractive index is 2.33 (2.11 at 39° from b, 2.29 at 29° from c and 2.58 nearly perpendicular to the bc plane), with a birefringence of 0.470. That photon's energy lies above the direct gap, so the index there is the real part of a complex one, and can change fast with the wavelength. The mean index rises by 0.2229 from 656 to 486 nm, for an Abbe number of 6.0, which doesn't count, since the crystal absorbs at or near those wavelengths.", "Sunlight (AM1.5G) offers 52.1 mA/cm² above the band gap of 0.88 eV, of which a film 500 nm thick on a mirror, with no reflection at its front, absorbs 51.0. With only the radiative loss of a perfect absorber with that gap, the film's efficiency would be 27.7%.", "The shift exceeds the gap that it corrects, so the strength of the absorption near the edge is uncertain. In a magnet one shift for all transitions is crude, and those within an ion's own shell, which colour many such crystals, are missing. r²SCAN misplaces the f levels of La, so the transitions from or to them are unreliable.", "HSE06 can hold up moments and open a false gap in a compound of a 4d or 5d metal that is really a metal, as many ruthenates and molybdates are.", "The remaining notes are on the crystal's structure and ground state.", "Without a U, the gap in r²SCAN of a compound with moments on an open d shell can be several times too narrow.", "The ground state leaves out spin–orbit coupling, which is strong on Ru, and can change or remove the moments, and with them the order and any gap."]}, "run_times": {"this_property": ["HSE06 single point with band energies, 3 runs (70 atoms, 6 k-points, spin-polarised): from 4.2 min (bands at 3 k-points) to 7.3 min (bands at 7 k-points) on 32 vCPUs (Intel Xeon), summing to 16 min.", "PBEsol+U single point, 6 runs (70 atoms, 4 k-points, spin-polarised): 16 to 73 s each on 16 vCPUs, summing to 3.3 min.", "PBEsol+U search for the lowest filling of the orbitals (70 atoms, 4 k-points, spin-polarised, light settings): 8.9 min on 16 vCPUs (Intel Xeon).", "r²SCAN single point with independent-particle optics (70 atoms, 120 k-points, 686 bands, k·p interpolation between the k-points, spin-polarised): 32 min on 32 vCPUs (Intel Xeon).", "r²SCAN single point with independent-particle optics (70 atoms, 120 k-points, 1 k-point for the optics, 262 empty bands, spin-polarised): 19 min on 32 vCPUs (Intel Xeon).", "Together these used 39 vCPU-hours."]}}